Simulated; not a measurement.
{"formula": "BiNiO3", "space_group": "P-1", "property": "pair of antisites", "of": {"defect": "Bi and Ni on each other's sites", "charge": 0}, "method": {"name": "r²SCAN+U (U = 2.4 eV on Ni) supercell, relaxed in a fixed cell", "program": "dft", "known_error": "It wasn't checked against measurement; in our tests larger cells changed it by up to 0.52 eV, and may change it by more where the two atoms aren't neighbours or leave their sites."}, "notes": ["Two nearby atoms of unlike elements, from among Bi and Ni, were exchanged in a ferrimagnetic supercell of 80 atoms that repeats every 10.8 Å, and all atoms were relaxed in the fixed cell.", "Only the neutral defect was calculated, though in a crystal with a gap a charged one may cost less.", "An element's sites are numbered in the order in which the structure lists them.", "The values leave out spin–orbit coupling.", "The remaining notes are on the crystal's structure and ground state.", "The measured crystal that matches it was made under high pressure, and may be only metastable at normal pressure.", "In our tests on oxides of divalent Mn or Ni, the gap in r²SCAN with a U was mostly too narrow, by up to 1.8 eV.", "r²SCAN+U can choose the wrong magnetic order, or give one to a crystal that really has none."], "caution": "Some of these results are doubtful; see the notes after them.", "values": {"energy_to_exchange_two_nearby_atoms_eV": 1.9}, "structure": {"cell": {"a": 5.403, "b": 5.666, "c": 7.734, "alpha": 87.88, "beta": 90.04, "gamma": 88.29}, "sites": [["Bi", "2i", 0.0086, 0.4451, 0.2311], ["Bi", "2i", 0.4891, 0.9406, 0.2773], ["Ni", "1a", 0, 0, 0], ["Ni", "1b", 0, 0, 0.5], ["Ni", "1e", 0.5, 0.5, 0], ["Ni", "1h", 0.5, 0.5, 0.5], ["O", "2i", 0.1434, 0.9651, 0.7494], ["O", "2i", 0.1659, 0.672, 0.0306], ["O", "2i", 0.2151, 0.7301, 0.4128], ["O", "2i", 0.3169, 0.1658, 0.0859], ["O", "2i", 0.3281, 0.1874, 0.4565], ["O", "2i", 0.3933, 0.4219, 0.7589]], "relaxed_in": "r²SCAN+U (U = 2.4 eV on Ni)", "starting_structure": "a measured one from the Crystallography Open Database"}, "ground_state": {"method": "r²SCAN+U", "program": "dft", "energy_above_hull_meV_per_atom": 26, "magnetic_order": "ferrimagnetic"}, "notes_on_the_results": {"notes": ["The cheapest pair is Bi2–Ni1 (3.40 Å), whose exchange takes 1.90 eV.", "The mean distance to the atoms that were nearest to each site goes from 2.14 to 2.16 Å with Ni on Bi2's site (5 O, which end at 2.02 to 2.39 Å) and from 2.08 to 2.11 Å with Bi on Ni1's site (6 O).", "The exchanged atoms' moments: Ni +1.7 μB, against +1.7 on its own site. Each is counted in a sphere whose size follows the atom's shortest bond, so part of a change can come from that. The crystal's gap in r²SCAN+U is 0.89 eV, and the swap leaves no level deep in it, and no free electrons or holes. Its filled levels lie up to about 0.2 eV above the valence band.", "With a U, electrons can settle in several states. Those beside the swap weren't fully searched, and no start moved an electron between atoms, so a lower state may have been missed.", "A learned potential (PET-OMat) gave DFT its first guesses, and found no other low minimum by pushing the atoms around this pair, leaving aside any in which it goes back. Also relaxed: Bi2–Ni1 (3.51 Å), 0.10 eV higher; Bi1–Ni1 (3.56 Å), 0.22 eV higher; Bi1–Ni4 (3.40 Å), 0.37 eV higher; Bi2–Ni4 (2.98 Å), 0.41 eV higher; Bi1–Ni4 (3.46 Å), 0.42 eV higher; Bi2–Ni2 (3.17 Å), 0.49 eV higher; Bi1–Ni2 (3.21 Å), 0.50 eV higher; Bi1–Ni3 (3.22 Å), 0.50 eV higher; Bi1–Ni1 (3.15 Å), 0.54 eV higher; Bi2–Ni3 (3.76 Å), 0.54 eV higher; Bi2–Ni2 (3.29 Å), 0.56 eV higher; Bi2–Ni3 (3.35 Å), 0.60 eV higher; and 1 more.", "The remaining notes are on the crystal's structure and ground state.", "Its opposed Ni moments are equal, as in an antiferromagnet, and it counts as ferrimagnetic only because no symmetry relates their sites."]}, "run_times": {"this_property": ["The learned potential PET-OMat, relaxations of a supercell with an antisite pair (80 atoms, 14 defect positions): 1.8 min on 16 vCPUs (AMD EPYC).", "r²SCAN+U relaxation in a fixed cell, 16 runs (80 atoms, 12 k-points, spin-polarised): from 2.3 min (5 steps) to 5.1 min (12 steps) on 16 vCPUs (AMD EPYC), summing to 55 min.", "r²SCAN+U single point, 18 runs (spin-polarised): from 11 s (20 atoms, 48 k-points) to 5.6 min (80 atoms, 48 k-points) on 16 vCPUs (AMD EPYC), summing to 32 min.", "Together these used 24 vCPU-hours.", "Its runs, timed or not, include those on the perfect crystal."]}}